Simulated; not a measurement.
{"formula": "Ag(NH3)Br", "space_group": "P2_1/m", "property": "electronic permittivity and Born charges", "method": {"name": "HSE06 perturbation theory, with the ions held, on the structure from r²SCAN+rVV10", "program": "dft", "known_error": "In our tests of HSE06 on 19 crystals without moments, the electronic permittivity was typically 2% from the measured one, and at worst 35% too low, but no tested crystal was molecular or hydrogen-bonded."}, "notes": ["The indices and the reflectance, at normal incidence, hold well below the gap and above the vibrations, and the polarisability is by Clausius and Mossotti's relation. A single permittivity is a mean over directions, and the single index and the reflectance follow from the mean electronic permittivity. The principal indices are listed lowest first, and the birefringence is their spread.", "Tensors have x along a and y in the plane of a and b, and a Born tensor is that of the atom at its site's listed position, with a row for each direction of the field. An element's sites are numbered in the structure's order.", "The structure's stability wasn't tested in HSE06.", "The remaining notes are on the crystal's structure and ground state.", "r²SCAN+rVV10 puts Cu's and Ag's filled d levels too high, so such a compound's gap is typically 0.6 to 1.1 eV too narrow, and can close."], "values": {"electronic_permittivity": 3.45, "refractive_index": 1.86, "principal_refractive_indices": [1.828, 1.847, 1.897], "birefringence": 0.069, "reflectance_below_the_gap": 0.09, "electronic_polarisability_Å3_per_formula_unit": 8.6, "electronic_permittivity_tensor": [[3.6, 0, 0.02], [0, 3.41, 0], [0.02, 0, 3.34]], "born_charges_e": [{"site": "Ag", "mean": 1.07, "tensor": [[1.25, 0, 0.02], [0, 0.96, 0], [-0.12, 0, 0.99]]}, {"site": "N", "mean": -0.95, "tensor": [[-0.88, 0, -0.11], [0, -0.98, 0], [-0.04, 0, -0.99]]}, {"site": "H1", "mean": 0.37, "tensor": [[0.41, 0, 0.08], [0, 0.17, 0], [0.21, 0, 0.53]]}, {"site": "H2", "mean": 0.36, "tensor": [[0.31, -0.17, 0.08], [-0.13, 0.49, -0.21], [0.04, -0.14, 0.29]]}, {"site": "Br", "mean": -1.21, "tensor": [[-1.39, 0, -0.15], [0, -1.14, 0], [-0.13, 0, -1.1]]}]}, "structure": {"cell": {"a": 4.172, "b": 5.734, "c": 6.741, "beta": 96.37}, "sites": [["Ag", "2e", 0.1591, 0.25, 0.0269], ["N", "2e", 0.9575, 0.25, 0.3127], ["H", "2e", 0.1343, 0.25, 0.4298], ["H", "4f", 0.1835, 0.607, 0.674], ["Br", "2e", 0.5394, 0.25, 0.7561]], "relaxed_in": "r²SCAN+rVV10", "starting_structure": "a measured one from the Crystallography Open Database"}, "ground_state": {"method": "r²SCAN+rVV10", "program": "dft", "energy_above_hull_meV_per_atom": 64, "magnetic_order": "none"}, "notes_on_the_results": {"notes": ["Light that passes straight through the layers has indices of 1.847 and 1.896, which differ by 0.049."]}, "run_times": {"this_property": ["HSE06 single point (12 atoms, 36 k-points): 9 s on 16 vCPUs (AMD EPYC).", "HSE06 DFPT permittivity and Born charges with their ground state (12 atoms, 36 k-points, further k-points of its own for the field's response): 36 s on 16 vCPUs (AMD EPYC).", "Together these used 12 vCPU-minutes."]}}